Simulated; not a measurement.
{"formula": "BaCuSeF", "space_group": "P4/nmm", "property": "a calculation that gave no result", "of": "the paramagnet's gap, local moments and mass enhancement, from its d electrons' repulsion", "method": {"name": "DFT+DMFT, starting from the crystal as relaxed in r²SCAN", "program": "Quantum ESPRESSO 7.5", "settings": {"double_counting": "following", "bands": "pbesol", "kelvin": 600, "anion_u": true}, "in_general": "Dynamical mean-field theory solves open d shells' density–density repulsion by quantum Monte Carlo, without magnetic order, spin–orbit coupling or correlations between atoms. It starts from DFT, with a fixed U lowering anions' p levels. U is from linear response (±0.5 eV), and J 70% of the atom's. Gaps are mostly within 1 eV of measurement (Fe₂O₃'s is nearly doubled), γ within about threefold. Some Mott insulators stay metallic. This calculation starts from PBEsol's bands. In our tests its gaps on r²SCAN's and PBEsol's bands differed by up to about 0.8 eV, either way. On r²SCAN's its γ was lower in 9 of 10 metals, typically by 15%, and so further below measurement in 8. On r²SCAN's bands over a third of the high-spin oxides of Mn, Fe and Co didn't settle, and so got no values. On PBEsol's, the fluoride MnF₂'s gap is 2 to 4 eV too narrow. Quantum ESPRESSO gives the bands and U. TRIQS gives the orbitals and lattice sums, and w2dynamics the Monte Carlo, which TRIQS repeats. Our own scripts run the loop, fit the self-energy, and derive gaps, masses and γ."}, "notes": ["Its times may leave out other runs that it had begun."], "structure": {"origin_choice": 2, "cell": {"a": 4.221, "c": 9.17}, "sites": [["Ba", "2c", 0.25, 0.25, 0.3288], ["Cu", "2a", 0.75, 0.25, 0], ["Se", "2c", 0.25, 0.25, 0.8483], ["F", "2b", 0.75, 0.25, 0.5]], "relaxed_in": "r²SCAN", "starting_structure": "a calculated one from the Materials Project"}, "notes_on_the_results": {"notes": ["In PBEsol without spin, the d shell of Cu has under 0.25 states in the nearest 1.5 eV of the filled bands or of the empty ones. That is this method's cut-off, so it finds no open shell to correlate."]}, "run_times": {"this_calculation": ["Quantum ESPRESSO, PBEsol ground state with its orbital projections (8 atoms): 18 s on 16 vCPUs (AMD EPYC)."]}}